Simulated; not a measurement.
{"material": "amorphous La₉₅Sc₅ oxynitride with 19% N", "family": "amorphous high-κ oxides", "design": {"base": "La", "second": "Sc", "second_percent": 5, "third": null, "third_percent": 0, "fourth": null, "fourth_percent": 0, "nitrogen": 19}, "nominal_atomic_percent": {"La": 40.09, "N": 10.98, "O": 46.82, "Sc": 2.11}, "method": "One cell of this glass, which learned potentials quenched from the melt and DFT then relaxed. One cell's values scatter about the glass's. Springs kept the hot anions from pairing. So fast a quench leaves more disorder than a real glass has, and the composition may really crystallise or unmix. VASP then calculated the cells in r²SCAN+rVV10 at one k-point, without spin. A cell counts as relaxed if no force is over 0.15 eV/Å. A learned potential proposes how the ions follow a strain or a field, and directions in which it slides are pinned. That can leave one cell's modulus a fifth too high. The moduli are Voigt's averages, an upper bound. Neighbours are counted within 1.32 times the cation's usual distance to its three nearest anions, and their means are over the cations. The mean bond length averages each kind of bond's median. The formation energy is from the elements' crystals and molecules, whose runs had their own cutoff and k-meshes, with no correction. The electrons' responses are plain r²SCAN's. The spectrum is of independent electrons on a finer mesh, with the empty bands raised by HSE06's shift. Tauc's line is fitted where α is 30,000 to 200,000 per cm, and no gap is given where it ends well below the cells' lowest transitions. The index is at 633 nm, from ε∞ in a finite field, with that spectrum's dispersion.", "check_against_measurements": {"summary": "Against measurements on dense films and bulk glasses of oxides and oxynitrides, this method's mean error, and its root-mean-square error in a change, were: density 1% low and 5% (45 cases); Young's modulus 18% low and 21% (29 cases); index 1% high and 3% (34 cases); dielectric constant κ 3% low and 37% (76 cases); Tauc gap 13% low and 23% (31 cases, and 1 with no value). Over amorphous materials of all sorts, they were 1% high and 2% for 50 bond lengths, and 1% high and 13% for 53 coordination numbers. No formation energy or thermal conductivity was compared.", "properties": {"density": {"bar": "met", "least_change_taken_as_resolved": "12%"}, "Young's modulus": {"bar": "missed, with an error in a change of 21% (23% among films), against a bar of 11% and 64% for predicting no change", "least_change_taken_as_resolved": "26%"}, "refractive index": {"bar": "missed, with an error in a change of 4.1% among films, against a bar of 3.5% and 19% for predicting no change", "least_change_taken_as_resolved": "7%"}, "dielectric constant κ": {"bar": "missed, with an error in a change of 37% (45% among films), against a bar of 15% and 90% for predicting no change", "least_change_taken_as_resolved": "57%"}, "Tauc gap": {"bar": "missed, with an error in a change of 23%, against a bar of 9% and 39% for predicting no change", "least_change_taken_as_resolved": "26%"}, "mean bond length": {"bar": "missed, with an error in a change of 2.7% among films, against a bar of 2% and 22% for predicting no change", "least_change_taken_as_resolved": "4%"}, "mean coordination number": {"bar": "missed, with an error in a change of 13% (15% among films), against a bar of 10% and 69% for predicting no change", "least_change_taken_as_resolved": "17%"}}}, "known_limit": "In the comparison with measurements, five of nine films with much La or Zr had a calculated κ of 1.6 to 1.8 times the measured one, though two of LaLuO₃ had a third too little. So a rise in κ that comes from adding either may not be real.", "atoms_in_the_cell": {"La": 41, "N": 11, "O": 48, "Sc": 2}, "density_g_per_cm3": 6.021, "youngs_modulus_gpa": 70.521, "mean_coordination": 5.837, "mean_bond_length_angstrom": 2.435, "formation_energy_ev_per_atom": -3.148, "static_dielectric_constant": 26.683, "refractive_index": 2.251, "tauc_gap_ev": 2.933, "bulk_modulus_gpa": 71.159, "shear_modulus_gpa": 26.416, "electronic_dielectric_constant": 4.766, "hse06_gap_between_levels_at_gamma_ev": 2.785, "failures": [], "structure_from_the_learned_potential": {"cubic_cell_side_angstrom": 12.301, "positions_angstrom": {"La": [[5.487, 2.816, 10.74], [3.318, 5.67, 6.727], [3.201, 9.653, 1.519], [5.644, 0.151, 1.258], [9.535, 2.857, 4.612], [2.391, 3.2, 1.42], [12.277, 0.234, 2.008], [9.189, 0.673, 7.944], [7.0, 12.254, 4.938], [8.776, 6.419, 1.355], [3.37, 0.086, 4.105], [0.866, 9.073, 4.818], [6.997, 9.418, 2.708], [2.477, 0.061, 11.111], [2.609, 5.011, 10.175], [6.632, 3.448, 6.944], [2.836, 6.393, 3.368], [11.738, 2.306, 11.009], [12.044, 3.847, 7.369], [6.837, 6.476, 4.502], [8.64, 3.923, 10.291], [6.812, 9.637, 7.506], [12.031, 10.586, 11.01], [3.52, 2.05, 7.583], [9.7, 9.62, 5.519], [5.15, 5.842, 0.615], [6.225, 6.39, 9.177], [0.116, 0.156, 5.681], [0.803, 6.642, 0.726], [4.21, 9.012, 5.603], [8.883, 0.073, 11.436], [5.622, 11.522, 9.968], [11.341, 6.181, 10.358], [11.327, 6.12, 4.005], [0.023, 8.393, 7.922], [3.467, 8.523, 9.454], [8.427, 3.037, 1.44], [5.251, 3.1, 3.818], [8.834, 8.78, 9.973], [9.463, 6.369, 7.288], [10.783, 9.217, 2.094]], "N": [[6.589, 7.061, 2.141], [9.6, 2.379, 11.877], [8.969, 6.342, 9.785], [11.001, 0.153, 10.191], [4.911, 10.849, 2.924], [9.384, 7.757, 3.27], [8.923, 8.576, 7.675], [8.645, 10.881, 3.736], [7.124, 4.417, 12.235], [4.494, 10.614, 7.918], [4.063, 1.149, 9.764]], "O": [[4.031, 1.645, 2.302], [6.568, 8.923, 5.183], [10.254, 1.371, 2.838], [10.46, 11.334, 0.853], [3.025, 7.366, 1.052], [1.563, 7.122, 9.864], [4.241, 11.091, 11.962], [2.199, 8.845, 7.274], [7.224, 4.088, 4.508], [4.404, 3.818, 5.931], [4.93, 1.19, 5.412], [4.147, 4.605, 2.464], [11.765, 10.416, 6.601], [4.638, 7.429, 7.741], [0.282, 7.806, 2.778], [11.203, 8.715, 9.959], [2.054, 3.924, 8.042], [10.547, 4.659, 5.716], [4.57, 6.698, 4.956], [1.778, 10.607, 9.627], [1.56, 6.204, 5.3], [7.713, 2.361, 8.825], [11.697, 6.104, 8.109], [7.313, 1.242, 2.775], [11.244, 7.752, 5.739], [3.718, 3.894, 11.951], [6.6, 0.924, 11.51], [8.062, 1.733, 6.02], [10.844, 7.408, 0.35], [1.297, 10.812, 0.641], [7.62, 11.111, 1.024], [6.408, 8.739, 9.708], [2.892, 8.752, 3.688], [11.943, 10.699, 3.65], [8.24, 11.321, 6.63], [1.156, 1.506, 0.241], [4.395, 6.538, 10.626], [1.108, 5.031, 2.284], [7.23, 5.645, 7.029], [0.681, 4.704, 11.524], [1.246, 1.055, 3.758], [10.941, 1.815, 6.468], [5.109, 4.167, 8.8], [10.895, 3.764, 9.375], [7.94, 11.298, 9.51], [9.655, 4.659, 2.654], [1.804, 0.638, 7.264], [2.337, 10.873, 5.53]], "Sc": [[2.494, 10.976, 7.632], [8.958, 12.132, 2.295]]}}, "structure_relaxed_by_dft": {"cubic_cell_side_angstrom": 12.275, "positions_angstrom": {"La": [[5.473, 2.814, 10.721], [3.371, 5.725, 6.786], [3.208, 9.591, 1.485], [5.631, 0.138, 1.27], [9.476, 2.799, 4.619], [2.34, 3.201, 1.423], [12.233, 0.245, 1.969], [9.152, 0.661, 7.937], [6.927, 12.166, 5.004], [8.717, 6.423, 1.284], [3.335, 0.116, 4.103], [0.835, 9.038, 4.788], [6.985, 9.392, 2.716], [2.504, 0.062, 11.099], [2.622, 5.004, 10.147], [6.584, 3.415, 6.927], [2.785, 6.349, 3.414], [11.739, 2.33, 10.942], [12.035, 3.829, 7.313], [6.838, 6.444, 4.464], [8.596, 3.913, 10.249], [6.705, 9.508, 7.473], [12.058, 10.534, 10.933], [3.522, 2.055, 7.557], [9.653, 9.582, 5.557], [5.095, 5.825, 0.632], [6.274, 6.384, 9.201], [0.094, 0.127, 5.644], [0.76, 6.608, 0.75], [4.202, 9.029, 5.495], [8.909, 0.098, 11.446], [5.669, 11.523, 9.935], [11.292, 6.176, 10.338], [11.213, 6.089, 3.94], [0.156, 8.3, 7.886], [3.54, 8.54, 9.488], [8.398, 3.03, 1.42], [5.245, 3.09, 3.793], [8.836, 8.807, 9.937], [9.475, 6.332, 7.28], [10.737, 9.221, 2.076]], "N": [[6.535, 7.027, 2.134], [9.633, 2.46, 11.826], [8.966, 6.359, 9.824], [11.002, 0.155, 10.197], [4.906, 10.848, 2.969], [9.347, 7.721, 3.231], [8.824, 8.506, 7.68], [8.619, 10.86, 3.767], [7.115, 4.413, 12.232], [4.555, 10.74, 7.807], [4.052, 1.175, 9.764]], "O": [[3.997, 1.632, 2.269], [6.572, 8.904, 5.126], [10.24, 1.374, 2.86], [10.418, 11.335, 0.879], [2.98, 7.294, 1.038], [1.661, 7.128, 9.719], [4.254, 11.02, 11.906], [2.309, 8.849, 7.255], [7.224, 4.07, 4.502], [4.37, 3.852, 5.9], [4.92, 1.232, 5.385], [4.085, 4.585, 2.478], [11.758, 10.365, 6.584], [4.769, 7.489, 7.751], [0.25, 7.793, 2.773], [11.227, 8.655, 9.88], [2.043, 3.907, 8.024], [10.509, 4.624, 5.676], [4.568, 6.705, 4.957], [1.813, 10.57, 9.583], [1.602, 6.297, 5.406], [7.626, 2.317, 8.839], [11.7, 6.058, 8.102], [7.284, 1.237, 2.814], [11.167, 7.691, 5.733], [3.698, 3.876, 11.934], [6.618, 0.947, 11.534], [8.003, 1.696, 6.038], [10.795, 7.439, 0.351], [1.308, 10.737, 0.636], [7.614, 11.108, 1.061], [6.363, 8.788, 9.756], [2.864, 8.712, 3.632], [11.906, 10.681, 3.633], [8.209, 11.252, 6.668], [1.148, 1.494, 0.233], [4.403, 6.541, 10.616], [1.026, 5.013, 2.337], [7.264, 5.555, 7.102], [0.696, 4.698, 11.502], [1.224, 1.057, 3.721], [10.893, 1.791, 6.444], [5.061, 4.195, 8.792], [10.821, 3.738, 9.296], [7.986, 11.301, 9.547], [9.607, 4.681, 2.575], [1.829, 0.649, 7.163], [2.302, 10.837, 5.476]], "Sc": [[2.533, 10.967, 7.583], [8.914, 12.126, 2.35]]}}, "run_times": ["melt and quench on the learned potential PET-MAD-S 1.6 (with VASP's single points, to correct its pressure), 6 runs (97 to 102 atoms): 5,317 to 12,407 s each on 4 vCPUs (AMD EPYC, Intel Xeon).", "r²SCAN+rVV10 relaxation in VASP, 6 runs (97 to 102 atoms): 605 to 7,498 s each on 16 vCPUs (AMD EPYC, Intel Xeon).", "r²SCAN response to a field in VASP, 4 runs (97 to 102 atoms): 3,163 to 8,074 s each on 16 vCPUs (AMD EPYC, Intel Xeon).", "r²SCAN+rVV10 force constants in VASP, 4 runs (97 to 102 atoms): 1,412 to 2,593 s each on 16 vCPUs (AMD EPYC, Intel Xeon).", "r²SCAN+rVV10 elastic constants in VASP, 6 runs (97 to 102 atoms): 2,274 to 4,619 s each on 16 vCPUs (AMD EPYC, Intel Xeon).", "HSE06 levels in VASP, 4 runs (97 to 102 atoms): 450 to 675 s each on 16 vCPUs (AMD EPYC, Intel Xeon).", "r²SCAN optical spectrum in VASP (using only 16 of the vCPUs, for memory), 3 runs (102 atoms): 1,414 to 2,704 s each on 60 vCPUs (AMD EPYC, Intel Xeon).", "r²SCAN optical spectrum in VASP (97 atoms): 2,195 s on 16 vCPUs (AMD EPYC).", "r²SCAN optical spectrum in VASP, with no result as it ran out of memory, 3 runs: 1,262 to 2,539 s each on 16 vCPUs (AMD EPYC, Intel Xeon)."]}